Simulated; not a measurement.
{"formula": "BaAu5Ge2", "space_group": "Immm", "property": "plasma frequency and Fermi velocity", "method": {"name": "r²SCAN", "program": "The DFT code and BoltzTraP2 26.3.1", "known_error": "In our tests on 28 metals, its plasma frequencies missed the measured ones by 13% in the median and were mostly too high, most of all in the magnets Fe and FeSn, at 1.7 and 2.6 times the measured."}, "notes": ["BoltzTraP2 interpolated the bands from 1408 irreducible k-points. The sums over the Fermi surface are at 300 K, without spin–orbit coupling. The plasma frequency is Drude's, unscreened. All electrons are taken to have one mean free path λ, which isn't calculated. Correlations that make electrons heavier are left out."], "caution": "The crystal's structure or ground state is in some doubt; see the notes after the results.", "values": {"plasma_frequency_eV": 4.28, "rms_fermi_velocity_1e5_m_per_s": 7.08, "resistivity_times_mean_free_path_1e-16_ohm_m2": 20.3, "lowest_plasma_frequency_eV": 3.75, "highest_plasma_frequency_eV": 4.79, "resistivity_times_mean_free_path_along_best_axis_1e-16_ohm_m2": 17.1, "resistivity_times_mean_free_path_along_worst_axis_1e-16_ohm_m2": 24.6}, "structure": {"cell": {"a": 4.631, "b": 7.235, "c": 10.234}, "sites": [["Ba", "2a", 0, 0, 0], ["Au", "2d", 0.5, 0, 0.5], ["Au", "8l", 0, 0.1918, 0.357], ["Ge", "4j", 0.5, 0, 0.2543]], "relaxed_in": "r²SCAN", "starting_structure": "a calculated one from the Alexandria database"}, "ground_state": {"method": "r²SCAN", "program": "dft", "energy_above_hull_meV_per_atom": 48, "magnetic_order": "none"}, "notes_on_the_results": {"notes": ["The plasma frequency is 4.79 eV along b, 4.24 along a and 3.75 along c, with a root mean square of 4.28. On their own k-mesh, these sums have 0.30 states per eV and atom at the Fermi level.", "The resistivity times λ is 17.1 × 10⁻¹⁶ Ω m² along b, 20.4 along a and 24.6 along c, with a harmonic mean of 20.3.", "The remaining notes are on the crystal's structure and ground state.", "The crystal lies 48 meV per atom above another structure of this formula, one from the Materials Project in space group Pnma."]}, "run_times": {"this_property": ["r²SCAN single point with band energies (8 atoms, 288 k-points, bands at 98 k-points): 15 s on 4 vCPUs (AMD EPYC).", "r²SCAN single point with band energies, 7 runs (8 atoms, 288 k-points): from 11 s (bands at 200 k-points) to 80 s (bands at 704 k-points) on 16 vCPUs, summing to 3.0 min.", "BoltzTraP2, band interpolation and Boltzmann transport, 4 runs (8 atoms): from 6 s (4 bands, 98 irreducible k-points) to 13 s (5 bands, 1,408 irreducible k-points) on 4 vCPUs (Intel Xeon), summing to 36 s.", "Together these used 51 vCPU-minutes."]}}